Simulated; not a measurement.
{"material": "Ba(110) on Ni₂Si(100) (Co₂Si structure)", "family": "metal films on silicides and a germanide", "design": {"metal": "Ba(110)", "substrate": "Ni2Si(100)"}, "interface": "Ba(110) on Ni₂Si(100) (Co₂Si structure)", "metal_structure": "bcc", "model": "A clean film on a clean face, at 0 K. It is strained to a common cell with at least six of its atoms to a layer, and never to a smaller one or a multiple of that, even where the two lattices match, so it usually meets the face at many different sites. The work of adhesion is the work to part them, or twice the metal's surface energy if that is less. The contact angle follows from it by the Young–Dupré equation.", "method": "r²SCAN+rVV10 with PAW at 450 eV, in the DFT code. The learned potential PET-MAD searched for the face's reconstruction and the film's placing, and DFT relaxed the lowest that it found, with the ceramic's lower half held and the film's outer layers rigid. There is no dipole correction. Each material's crystal and surface energy, and an insulator's band edges, were calculated once beforehand, and aren't among this design's timed runs.", "check_against_measurements": {"summary": "No measurement of wetting was found for these crystals, so the values are unchecked. On insulating oxides and halides, the same method's changes were 0.73 J/m² off, against 0.84 for predicting none.", "properties": {}}, "work_of_adhesion_J_per_m2": 0.8, "work_to_part_J_per_m2": 2.23, "work_to_part_before_sides_relax_J_per_m2": 2.46, "work_to_part_by_PET_MAD_J_per_m2": 1.94, "contact_angle_degrees": 0, "metal_surface_energy_J_per_m2": 0.4, "ceramic_surface_energy_mean_of_both_faces_J_per_m2": 2.29, "first_layer_above_highest_ceramic_atom_angstrom": 2.08, "first_layer_to_nearest_ceramic_atom": {"Ba–Ni": {"least_angstrom": 2.65, "mean_angstrom": 3.03}, "Ba–Si": {"least_angstrom": 3.03, "mean_angstrom": 3.19}}, "in_the_top_angstrom_of_a_cell_of_the_bare_face": "2 Ni and 2 Si", "area_angstrom2": 103.4, "film_principal_strains": [-0.0123, -0.0169], "angle_as_laid_between_film_shortest_in_plane_bond_and_face_shortest_repeat_degrees": 54.9, "k_mesh": [4, 2, 1], "crystals": ["Ni₂Si is indexed in Pnma, with a = 4.908 Å, b = 3.693 Å, c = 6.997 Å, as DFT relaxed it. It started from the Crystallography Open Database's entry 2310985, which PET-MAD relaxed first."], "structure_relaxed_by_PET_MAD": {"cell_angstrom": [[0.0, 6.997, 0.0], [-14.773, 0.0, 0.0], [0.0, 0.0, 33.056]], "elements": ["Ni", "Ni", "Ni", "Ni", "Ni", "Ni", "Ni", "Ni", "Si", "Si", "Si", "Si", "Si", "Si", "Si", "Si", "Ni", "Ni", "Ni", "Ni", "Ni", "Ni", "Ni", "Ni", "Ni", "Ni", "Ni", "Ni", "Ni", "Ni", "Ni", "Ni", "Si", "Si", "Si", "Si", "Si", "Si", "Si", "Si", "Ni", "Ni", "Ni", "Ni", "Ni", "Ni", "Ni", "Ni", "Ni", "Ni", "Ni", "Ni", "Ni", "Ni", "Ni", "Ni", "Si", "Si", "Si", "Si", "Si", "Si", "Si", "Si", "Ni", "Ni", "Ni", "Ni", "Ni", "Ni", "Ni", "Ni", "Ni", "Ni", "Ni", "Ni", "Ni", "Ni", "Ni", "Ni", "Si", "Si", "Si", "Si", "Si", "Si", "Si", "Si", "Ni", "Ni", "Ni", "Ni", "Ni", "Ni", "Ni", "Ni", "Ba", "Ba", "Ba", "Ba", "Ba", "Ba", "Ba", "Ba", "Ba", "Ba", "Ba", "Ba", "Ba", "Ba", "Ba", "Ba", "Ba", "Ba", "Ba", "Ba", "Ba", "Ba", "Ba", "Ba"], "positions_angstrom": [[-10.159, 2.156, 5.5], [-6.466, 2.156, 5.5], [-2.773, 2.156, 5.5], [-13.852, 2.156, 5.5], [-10.159, 6.636, 6.156], [-6.466, 6.636, 6.156], [-2.772, 6.636, 6.156], [-13.852, 6.636, 6.156], [-10.159, 4.346, 6.143], [-6.465, 4.346, 6.143], [-2.772, 4.346, 6.143], [-13.852, 4.346, 6.143], [-8.312, 0.926, 6.118], [-4.619, 0.926, 6.118], [-0.926, 0.926, 6.118], [-12.006, 0.926, 6.118], [-8.312, 3.131, 6.807], [-4.619, 3.131, 6.807], [-0.926, 3.131, 6.807], [-12.005, 3.131, 6.807], [-8.312, 5.539, 7.31], [-4.619, 5.539, 7.31], [-0.926, 5.539, 7.31], [-12.005, 5.539, 7.31], [-10.158, 1.484, 7.817], [-6.465, 1.484, 7.817], [-2.772, 1.484, 7.817], [-13.851, 1.484, 7.817], [-10.157, 3.96, 8.434], [-6.464, 3.96, 8.434], [-2.771, 3.96, 8.434], [-13.851, 3.96, 8.434], [-10.159, 6.26, 8.528], [-6.465, 6.26, 8.528], [-2.772, 6.26, 8.528], [-13.852, 6.26, 8.528], [-8.31, 2.696, 9.004], [-4.617, 2.696, 9.004], [-0.924, 2.696, 9.004], [-12.004, 2.696, 9.004], [-8.312, 0.438, 9.233], [-4.618, 0.438, 9.233], [-0.925, 0.438, 9.233], [-12.005, 0.438, 9.233], [-8.31, 4.945, 9.813], [-4.616, 4.945, 9.813], [-0.923, 4.945, 9.813], [-12.003, 4.945, 9.813], [-10.175, 1.989, 10.28], [-6.465, 1.963, 10.252], [-2.755, 1.99, 10.28], [-13.851, 2.009, 10.297], [-10.176, 6.527, 10.814], [-6.462, 6.517, 10.843], [-2.749, 6.528, 10.813], [-13.849, 6.534, 10.804], [-10.174, 4.265, 11.026], [-6.462, 4.246, 10.947], [-2.752, 4.267, 11.027], [-13.849, 4.281, 11.08], [-8.325, 0.711, 11.519], [-4.598, 0.712, 11.52], [-0.91, 0.725, 11.537], [-12.015, 0.724, 11.537], [-8.312, 3.018, 11.57], [-4.616, 3.018, 11.571], [-0.92, 3.018, 11.67], [-12.008, 3.018, 11.671], [-8.351, 5.497, 12.246], [-4.574, 5.497, 12.246], [-0.896, 5.522, 12.299], [-12.033, 5.522, 12.299], [-10.156, 1.316, 12.804], [-6.462, 1.357, 12.732], [-2.768, 1.316, 12.806], [-13.849, 1.289, 12.855], [-10.122, 3.806, 13.257], [-6.463, 3.859, 13.169], [-2.804, 3.807, 13.258], [-13.85, 3.79, 13.322], [-10.113, 6.021, 13.918], [-6.461, 6.05, 13.705], [-2.81, 6.022, 13.921], [-13.848, 5.982, 14.126], [-8.223, 2.579, 13.808], [-4.701, 2.579, 13.807], [-0.978, 2.52, 13.923], [-11.944, 2.52, 13.924], [-8.275, 0.303, 14.117], [-4.648, 0.304, 14.118], [-0.945, 0.26, 14.216], [-11.977, 0.259, 14.214], [-8.278, 4.783, 14.621], [-4.646, 4.783, 14.621], [-0.971, 4.702, 14.624], [-11.955, 4.702, 14.623], [-16.398, 5.714, 17.023], [-18.085, 9.154, 16.459], [-21.244, 5.728, 16.852], [-24.386, 9.159, 16.461], [-26.058, 5.715, 17.022], [-13.85, 9.166, 16.444], [-13.84, 5.691, 20.508], [-16.283, 9.185, 20.474], [-18.743, 5.692, 20.509], [-21.229, 9.193, 20.214], [-23.717, 5.699, 20.516], [-26.174, 9.191, 20.476], [-16.301, 5.66, 24.014], [-18.763, 9.158, 24.014], [-21.225, 5.66, 24.014], [-23.688, 9.158, 24.014], [-26.15, 5.66, 24.014], [-13.839, 9.158, 24.014], [-13.839, 5.66, 27.556], [-16.301, 9.158, 27.556], [-18.763, 5.66, 27.556], [-21.225, 9.158, 27.556], [-23.688, 5.66, 27.556], [-26.15, 9.158, 27.556]]}, "structure_relaxed_by_DFT": {"cell_angstrom": [[0.0, 6.997, 0.0], [-14.773, 0.0, 0.0], [0.0, 0.0, 33.056]], "elements": ["Ni", "Ni", "Ni", "Ni", "Ni", "Ni", "Ni", "Ni", "Si", "Si", "Si", "Si", "Si", "Si", "Si", "Si", "Ni", "Ni", "Ni", "Ni", "Ni", "Ni", "Ni", "Ni", "Ni", "Ni", "Ni", "Ni", "Ni", "Ni", "Ni", "Ni", "Si", "Si", "Si", "Si", "Si", "Si", "Si", "Si", "Ni", "Ni", "Ni", "Ni", "Ni", "Ni", "Ni", "Ni", "Ni", "Ni", "Ni", "Ni", "Ni", "Ni", "Ni", "Ni", "Si", "Si", "Si", "Si", "Si", "Si", "Si", "Si", "Ni", "Ni", "Ni", "Ni", "Ni", "Ni", "Ni", "Ni", "Ni", "Ni", "Ni", "Ni", "Ni", "Ni", "Ni", "Ni", "Si", "Si", "Si", "Si", "Si", "Si", "Si", "Si", "Ni", "Ni", "Ni", "Ni", "Ni", "Ni", "Ni", "Ni", "Ba", "Ba", "Ba", "Ba", "Ba", "Ba", "Ba", "Ba", "Ba", "Ba", "Ba", "Ba", "Ba", "Ba", "Ba", "Ba", "Ba", "Ba", "Ba", "Ba", "Ba", "Ba", "Ba", "Ba"], "positions_angstrom": [[-10.159, 2.156, 5.5], [-6.466, 2.156, 5.5], [-2.773, 2.156, 5.5], [-13.852, 2.156, 5.5], [-10.159, 6.636, 6.156], [-6.466, 6.636, 6.156], [-2.772, 6.636, 6.156], [-13.852, 6.636, 6.156], [-10.159, 4.346, 6.143], [-6.465, 4.346, 6.143], [-2.772, 4.346, 6.143], [-13.852, 4.346, 6.143], [-8.312, 0.926, 6.118], [-4.619, 0.926, 6.118], [-0.926, 0.926, 6.118], [-12.006, 0.926, 6.118], [-8.312, 3.131, 6.807], [-4.619, 3.131, 6.807], [-0.926, 3.131, 6.807], [-12.005, 3.131, 6.807], [-8.312, 5.539, 7.31], [-4.619, 5.539, 7.31], [-0.926, 5.539, 7.31], [-12.005, 5.539, 7.31], [-10.158, 1.484, 7.817], [-6.465, 1.484, 7.817], [-2.772, 1.484, 7.817], [-13.851, 1.484, 7.817], [-10.157, 3.96, 8.434], [-6.464, 3.96, 8.434], [-2.771, 3.96, 8.434], [-13.851, 3.96, 8.434], [-10.159, 6.26, 8.528], [-6.465, 6.26, 8.528], [-2.772, 6.26, 8.528], [-13.852, 6.26, 8.528], [-8.31, 2.696, 9.004], [-4.617, 2.696, 9.004], [-0.924, 2.696, 9.004], [-12.004, 2.696, 9.004], [-8.312, 0.438, 9.233], [-4.618, 0.438, 9.233], [-0.925, 0.438, 9.233], [-12.005, 0.438, 9.233], [-8.31, 4.945, 9.813], [-4.616, 4.945, 9.813], [-0.923, 4.945, 9.813], [-12.003, 4.945, 9.813], [-10.17, 2.048, 10.274], [-6.464, 2.022, 10.255], [-2.759, 2.048, 10.274], [-13.851, 2.06, 10.285], [-10.175, 6.561, 10.806], [-6.466, 6.55, 10.833], [-2.757, 6.561, 10.805], [-13.853, 6.565, 10.801], [-10.177, 4.309, 11.05], [-6.464, 4.287, 10.962], [-2.753, 4.309, 11.051], [-13.852, 4.321, 11.099], [-8.325, 0.755, 11.494], [-4.607, 0.755, 11.494], [-0.918, 0.754, 11.532], [-12.015, 0.754, 11.531], [-8.313, 3.059, 11.576], [-4.617, 3.059, 11.577], [-0.922, 3.054, 11.652], [-12.01, 3.055, 11.651], [-8.354, 5.549, 12.223], [-4.578, 5.549, 12.223], [-0.913, 5.559, 12.255], [-12.021, 5.559, 12.255], [-10.146, 1.378, 12.753], [-6.467, 1.404, 12.71], [-2.789, 1.378, 12.754], [-13.854, 1.375, 12.781], [-10.123, 3.854, 13.236], [-6.467, 3.928, 13.15], [-2.811, 3.854, 13.238], [-13.853, 3.846, 13.292], [-10.12, 6.076, 13.883], [-6.468, 6.122, 13.667], [-2.816, 6.075, 13.891], [-13.853, 6.044, 14.074], [-8.208, 2.652, 13.81], [-4.726, 2.651, 13.81], [-0.983, 2.566, 13.889], [-11.95, 2.567, 13.888], [-8.283, 0.368, 14.052], [-4.652, 0.367, 14.053], [-0.949, 0.306, 14.105], [-11.986, 0.307, 14.105], [-8.285, 4.841, 14.581], [-4.652, 4.839, 14.579], [-0.964, 4.74, 14.558], [-11.97, 4.74, 14.557], [-16.332, 5.648, 16.977], [-18.02, 9.074, 16.395], [-21.235, 5.68, 16.821], [-24.453, 9.063, 16.393], [-26.116, 5.642, 16.973], [-13.85, 9.088, 16.401], [-13.84, 5.621, 20.572], [-16.275, 9.107, 20.477], [-18.734, 5.623, 20.542], [-21.226, 9.123, 20.254], [-23.721, 5.622, 20.545], [-26.18, 9.106, 20.474], [-16.302, 5.668, 24.047], [-18.765, 9.167, 24.047], [-21.227, 5.668, 24.047], [-23.689, 9.167, 24.047], [-26.151, 5.668, 24.047], [-13.84, 9.167, 24.047], [-13.84, 5.668, 27.588], [-16.302, 9.167, 27.588], [-18.765, 5.668, 27.588], [-21.227, 9.167, 27.588], [-23.689, 5.668, 27.588], [-26.151, 9.167, 27.588]]}, "work_of_adhesion_is_capped": "The calculated work to part is larger than the metal's own work of cohesion, so the work of adhesion is the latter. The work to part is the interface's, and a margin of under about 0.1 J/m² doesn't settle which would break first.", "run_times": ["search of a film's placings with PET-MAD (120 atoms): 144 s on 16 vCPUs (AMD EPYC).", "r²SCAN+rVV10 relaxation of a slab, 5 runs (24 to 120 atoms): 17 to 355 s each on 16 vCPUs (AMD EPYC)."]}